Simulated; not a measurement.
{"formula": "Au7Ga5", "space_group": "P-1", "property": "Bader charges", "method": {"name": "r²SCAN, with Bader's analysis of the density", "program": "our DFT code", "known_error": "In our tests on over 100 crystals, our DFT code's and VASP's mean charges of an element differed by 0.01 e in the median, and by about 0.3 e at most, in perchlorates, where our DFT code's match a calculation with all the electrons."}, "notes": ["Sites are numbered by element in the order of the structure's list, and are given only where an element's atoms differ by 0.05 e or more.", "A Bader charge is not an oxidation state: in a salt it's usually smaller, and in an alloy it also counts how the atoms share the space.", "Our own script averages the atoms' charges, and gives any maximum of the density on a bond between two like atoms of a non-metal or metalloid to those atoms.", "Electrons between the atoms, as in an electride, count as an atom's unless the density has a maximum there.", "The values leave out spin–orbit coupling.", "The remaining notes are on the crystal's structure and ground state.", "The crystal's structure is within 0.1 Å of space group C2/m."], "caution": "The crystal's structure or ground state is in some doubt; see the notes after the results.", "values": {"mean_charges_e": {"Au": -0.44, "Ga": 0.62}, "charges_of_unlike_sites_e": {"Au1": -0.6, "Au2": -0.32, "Au3": -0.51, "Au4": -0.41}, "mean_basin_volumes_Å3": {"Au": 20.5, "Ga": 13.7}}, "structure": {"cell": {"a": 3.587, "b": 6.908, "c": 8.93, "alpha": 82.14, "beta": 89.59, "gamma": 75.35}, "sites": [["Au", "1a", 0, 0, 0], ["Au", "2i", 0.1665, 0.6668, 0.5167], ["Au", "2i", 0.2544, 0.4872, 0.2244], ["Au", "2i", 0.4179, 0.165, 0.7343], ["Ga", "1f", 0.5, 0, 0.5], ["Ga", "2i", 0.0805, 0.8401, 0.7544], ["Ga", "2i", 0.3414, 0.3208, 0.9826]], "relaxed_in": "r²SCAN", "starting_structure": "a calculated one from the Alexandria database"}, "ground_state": {"method": "r²SCAN", "program": "our DFT code", "energy_above_hull_meV_per_atom": 84, "magnetic_order": "none"}, "notes_on_the_results": {"notes": ["The remaining notes are on the crystal's structure and ground state.", "Started from a learned potential's guess instead, DFT relaxes the crystal into another form, with space group P2/m and 18.74 Å³ per atom, which is 37 meV per atom lower, and which the energy above the hull doesn't count."]}, "run_times": {"this_property": ["Our DFT code, r²SCAN single point with Bader charges (12 atoms, 490 k-points): 29 s on 16 vCPUs (AMD EPYC)."]}}